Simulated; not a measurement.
{"formula": "ScMgAg", "space_group": "I4mm", "property": "optical response and colour of a metal", "method": {"name": "r²SCAN", "program": "dft", "known_error": "In our tests on 21 metals, its reflectance near 633 nm missed the measured one by 4 percentage points in the median, but by 19 to 28 in copper, TiN and AuAl₂, and in an earlier test by 38 in VN."}, "notes": ["The spectrum is that of independent particles, without local fields or spin–orbit coupling. The free electrons' damping isn't calculated, but taken as 0.1 eV. The transitions between bands are smeared by 0.1 eV, and their lifetimes, which would smooth peaks and dips, are left out.", "A reflectance is a flat surface's at normal incidence, and the colour is that of its mirror reflection in daylight. They and ε are means over polarisations. The film is free-standing and has that mean ε, and the sunlight is AM1.5G. The sphere is far smaller than the wavelength, and a value for a range is a mean over photon energy. The dip is the lowest clear local minimum from 390 to 750 nm, and its place is only rough.", "r²SCAN puts the filled d bands of Ag too high, so any transitions from them begin too low, in a true metal by some tenths of an eV.", "The lowest plasmon is taken as the first energy at which ε₁ rises through zero with an ε₂ under 2, or under 5 if that zero is sharp. The strongest peak of energy loss can lie far higher. Over 8 eV ε₁ often grazes zero, so the plasmon can be many eV wide, and another zero could have counted. Its energy hasn't been tested against measurement."], "values": {"unscreened_plasma_energy_of_free_electrons_eV": 5.29, "polarisation_of_plasmon_and_onset": "none, as they are those of the mean ε", "lowest_plasmon_eV": 11.04, "interband_onset_eV": null, "reflectance_percent": {"450 nm": 41, "550 nm": 51, "633 nm": 48, "650 nm": 49}, "permittivity_at_633_nm": {"ε1": -1.3, "ε2": 10}, "dip_in_reflectance": {"wavelength_nm": 410, "reflectance_percent": 38}, "interband_ε2": {"0.5 eV": 22, "0.75 eV": 32, "1 eV": 33, "1.25 eV": 18, "1.5 eV": 10, "2 eV": 10, "3 eV": 7.7, "5 eV": 6.5}, "plasmonic_quality_−ε1/ε2_at_633_nm": 0.12, "colour_CIELAB": {"L*": 76, "a*": -4, "b*": 8, "C*": 9}, "sunlight_absorbed_by_an_opaque_piece_percent": 39, "daylight_through_a_10_nm_film_percent": 36, "width_of_hyperbolic_range_eV": 0.0, "absorption_of_a_small_sphere_in_water_um2_per_um3": {"400 to 700 nm": 25, "700 to 1350 nm": 6.9}, "mean_interband_ε2_from_800_to_2500_nm": 24}, "structure": {"cell": {"a": 3.281, "c": 11.487}, "sites": [["Sc", "2a", 0, 0, 0], ["Mg", "2a", 0, 0, 0.3012], ["Ag", "2a", 0, 0, 0.6566]], "relaxed_in": "r²SCAN", "starting_structure": "a calculated one from the Alexandria database"}, "ground_state": {"method": "r²SCAN", "program": "dft", "energy_above_hull_meV_per_atom": 37, "magnetic_order": "none"}, "notes_on_the_results": {"notes": ["The mean ε₁ first rises through zero at 2.95 eV, but with an ε₂ of 7.6 that is too damped to count as a plasmon. The lowest zero that is sharp, or has little loss, is the plasmon at 11.04 eV.", "Up to 8 eV, the mean ε₂ of the transitions between bands has local peaks of 36 at 0.9 eV, 12 at 2.2 eV, 13 at 3.5 eV and 6.9 at 5.4 eV. It is already over 1 at 0.3 eV, the lowest energy that is looked at, so no onset is given. A clear window, in which it stays under 1 just above the plasmon, is looked for only where the plasmon lies under 5 eV.", "At 633 nm, by axis, ε is 0.60 + 12i across c and −5.0 + 7.5i along c. Depending on the polarisation, it reflects 44% across c and 56% along c, a contrast of 12 points.", "Between 0.5 and 5 eV, a small sphere of it in water absorbs with its most prominent peak at 4.40 eV, where its cross-section for each volume is 102 μm² per μm³ and ε is −2.8 + 4.2i for the polarisation that absorbs most. The sphere's plasmon needs ε₁ near −3.5 and a small ε₂.", "From 2.64 eV to 3.54 eV, ε₁ is negative for one polarisation and positive for another, and that is the widest of several such stretches. But to count as hyperbolic it has to be larger in size than ε₂ in both, and no such range is 0.05 eV wide. Within that stretch it comes nearest at 2.74 eV, where ε is −3.7 + 10i across c and 1.5 + 3.9i along c.", "The remaining notes are on the crystal's structure and ground state.", "Another structure of this formula, one built by analogy with a form of YMgAg, in space group P-62m, lies 30 meV per atom below the crystal."]}, "run_times": {"this_property": ["r²SCAN single point with independent-particle optics (3 atoms, 1,125 k-points, 45 bands, k·p interpolation between the k-points): 35 s on 4 vCPUs (Intel Xeon)."]}}